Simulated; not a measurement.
{"formula": "Hf3Ru4P4", "space_group": "Immm", "property": "relaxed structure and formation energy", "method": {"name": "r²SCAN", "program": "dft", "known_error": "On compounds other than oxides and halides in our tests, it missed measured formation enthalpies by 0.06 eV per atom and volumes by 1.6% on average. Its competing phases and elements may have used any of our builds. Put on one zero, their energies agreed within 0.13 meV per atom in nine of ten, but about one magnetic run in fifty ended in another state."}, "notes": ["A learned potential took the relaxation's first steps, and DFT finished it. No distortion of lower symmetry was looked for, except any that an order of spins or orbitals brings, so the crystal may be unstable against one.", "The values with spin–orbit coupling rest on a further run, with no atom moved. All the others leave it out.", "The hull is built from a list of measured and predicted phases of these elements, in the same method. Most of those were relaxed by a learned potential and then loosely by DFT, which in a few left the potential's cell as it was.", "In our tests the cohesive energies of 22 transition metals missed by 0.4 eV per atom on average, and a compound carries its elements' errors in proportion.", "The states at the Fermi level are averaged over about 0.1 eV.", "A label such as Hf1 counts that element's sites, in the structure's order.", "The formation energy is relative to hcp Hf, hcp Ru and black P (measured enthalpies usually start from red P or else from white P, which lies higher).", "Our list of phases has no other structure of this formula, so none was compared."], "structure": {"cell": {"a": 3.785, "b": 6.847, "c": 12.557}, "sites": [["Hf", "2a", 0, 0, 0], ["Hf", "4j", 0.5, 0, 0.3814], ["Ru", "8l", 0, 0.2982, 0.3268], ["P", "4h", 0, 0.2042, 0.5], ["P", "4i", 0, 0, 0.2206]], "relaxed_in": "r²SCAN", "before_relaxation": {"source": "a calculated one from the Alexandria database", "space_group": "Immm", "cell": {"a": 3.797, "b": 6.877, "c": 12.648}, "sites": [["Hf", "2a", 0, 0, 0], ["Hf", "4j", 0.5, 0, 0.3817], ["Ru", "8l", 0, 0.2983, 0.3272], ["P", "4h", 0, 0.2027, 0.5], ["P", "4i", 0, 0, 0.2206]]}}, "values": {"formation_energy_eV_per_atom": -0.999, "energy_above_hull_meV_per_atom": 66, "cohesive_energy_eV_per_atom": 6.25, "band_gap_eV": 0.0, "states_at_fermi_level_per_eV_per_atom": 0.41, "unenhanced_sommerfeld_coefficient_mJ_per_K2_per_mol_of_atoms": 0.97, "density_g_per_cm3": 10.85, "volume_Å3_per_atom": 14.79, "magnetic_order": "none", "formation_energy_with_spin_orbit_eV_per_atom": -0.996, "band_gap_with_spin_orbit_eV": 0.0, "states_at_fermi_level_with_spin_orbit_per_eV_per_atom": 0.41, "dimensions_of_bonding": 3, "is_polar": false, "nearest_neighbours_Å": {"Ru–P": 2.27, "Hf–P": 2.77}, "neighbours": {"Hf1": "6 P at 2.77 Å, 8 Ru at 3.20 Å and 6 Hf (4 at 3.73 and 2 at 3.79 Å) [HfP₆ octahedron, angles 86 to 94°]", "Hf2": "6 P (2 at 2.77 and 4 at 2.78 Å), 6 Ru (4 at 2.87 and 2 at 2.96 Å) and 5 Hf (1 at 2.98, 2 at 3.73 and 2 at 3.79 Å) [distorted HfP₆ trigonal prism; 2 more P at 3.66 Å]", "Ru": "4 P (1 at 2.27, 2 at 2.42 and 1 at 2.44 Å), 3 Ru (1 at 2.76 and 2 at 2.78 Å) and 5 Hf (2 at 2.87, 1 at 2.96 and 2 at 3.20 Å) [RuP₄ tetrahedron, angles 103 to 113°]", "P1": "2 Ru at 2.27 Å (147° apart) and 6 Hf (2 at 2.77 and 4 at 2.78 Å)", "P2": "6 Ru (4 at 2.42 and 2 at 2.44 Å) and 3 Hf at 2.77 Å"}, "lowest_mixture_of_other_formulas": [{"formula": "HfRuP", "space_group": "Pnma", "share_of_atoms": 0.782, "formation_energy_eV_per_atom": -1.158, "structure_is_by_analogy": true}, {"formula": "Hf2Ru12P7", "space_group": "P-6", "share_of_atoms": 0.127, "formation_energy_eV_per_atom": -0.758, "structure_is_from": "Alexandria"}, {"formula": "RuP2", "space_group": "Pnnm", "share_of_atoms": 0.091, "formation_energy_eV_per_atom": -0.69, "structure_is_from": "the Materials Project"}], "energy_above_that_mixture_meV_per_atom": 66}, "notes_on_the_results": {"notes": ["Through its 6 P, Hf1 shares edges with 6 Hf and 8 Ru, and corners with 12 Hf (Hf–P–Hf 137 to 146°) and 4 Ru. Through its 6 P, Hf2 shares faces with 3 Hf, edges with 4 Hf and 6 Ru, and corners with 6 Hf (Hf–P–Hf 137 to 146°) and 8 Ru. Through its 4 P, Ru shares edges with 5 Hf and 3 Ru, and corners with 5 Hf and 10 Ru (Ru–P–Ru 103 to 151°).", "No lower state came from starting with parallel or opposed spins."]}, "run_times": {"relaxation_and_ground_state": ["The learned potential PET-MAD, first guess at the structure, which DFT may not use (11 atoms): 16 s on 4 vCPUs (AMD EPYC).", "r²SCAN single point, 10 runs (11 atoms): from 16 s (225 k-points, light settings) to 53 s (225 k-points, spin-polarised, light settings) on 4 vCPUs (Intel Xeon), summing to 5.3 min.", "r²SCAN single point, 3 runs (spin-polarised, light settings): from 7 s (11 atoms, 225 k-points) to 20 s (22 atoms, 150 k-points) on 16 vCPUs (AMD EPYC), summing to 42 s.", "r²SCAN relaxation, 2 runs (11 atoms): 12 s (540 k-points, 4 steps) and 14 s (240 k-points, 5 steps) on 16 vCPUs.", "r²SCAN single point with band energies (11 atoms, 288 k-points, bands at 233 k-points): 10 s on 16 vCPUs (AMD EPYC).", "r²SCAN single point with density of states (11 atoms, 135 k-points, 1,080-point k-mesh for the density of states): 10 s on 16 vCPUs (AMD EPYC).", "r²SCAN+SOC single point with density of states (11 atoms, 135 k-points, 1,080-point k-mesh for the density of states): 39 s on 16 vCPUs (Intel Xeon).", "Together these used 56 vCPU-minutes."]}}